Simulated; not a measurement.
{"formula": "Na2UTeO7", "space_group": "Ama2", "property": "phonon spectrum", "method": {"name": "harmonic phonons by finite displacements in r²SCAN", "program": "The DFT code for the forces and phonopy 4.13 for the interpolation, with our own scripts for the force constants and sums", "known_error": "In our tests of r²SCAN on insulators without moments, the highest optical frequency at Γ, without any longitudinal shift, was typically 1.3% from the measured one (91 crystals) and the entropy at 298 K 1.2% (62), with nine in ten within about 6 and 4%, but one soft polar mode was 30% too low."}, "notes": ["The force constants are from frozen waves at 6 distinct wavevectors, on a superlattice that is at least 12 Å across.", "The LO–TO splitting is from Born charges and ε∞ found by perturbation theory with r²SCAN.", "The optical frequencies at Γ are without the shift of the longitudinal modes.", "The sums over the modes are given whether or not the crystal survives to each temperature, and leave out anharmonicity and thermal expansion.", "An instability between the calculated wavevectors could be missed, as could a weak one to a uniform strain.", "The Debye temperature is that of a Debye spectrum with the same mean frequency, and can lie far from the usual one, which rests on the sound waves.", "The dispersion's lines are in the reciprocal axes of the conventional cell, and run from Γ up to the wave that doubles the primitive cell. A point with * is interpolated, which is least sure for the lowest branches, and can make a real mode imaginary. At ζ = 0 the longitudinal modes have their shift for that direction.", "Wavevectors q are in the reciprocal axes of the conventional cell. After ≡ comes the shortest equivalent one.", "The vibrations are calculated without spin–orbit coupling, which can shift them with such heavy atoms.", "The remaining notes are on the crystal's structure and ground state.", "Where empty 5f levels set the gap, that in r²SCAN can be far narrower than a hybrid functional's, and we haven't tested it against measurement.", "With spin–orbit coupling a gap in r²SCAN is usually too narrow, so it needn't be nearer the real one than the gap without."], "values": {"has_imaginary_modes": false, "highest_frequency_cm-1": 852, "optical_frequencies_at_gamma_cm-1": [73, 79, 88, 91, 100, 106, 110, 120, 128, 128, 140, 148, 159, 167, 173, 176, 180, 186, 187, 196, 199, 207, 212, 222, 225, 229, 242, 259, 260, 265, 276, 279, 293, 300, 310, 311, 314, 316, 353, 357, 380, 389, 401, 408, 418, 431, 443, 473, 495, 614, 631, 632, 640, 663, 665, 668, 716, 733, 766, 774, 789, 803, 805], "highest_longitudinal_frequency_at_gamma_cm-1": 852, "frequencies_at_zone_boundary_cm-1": {"q = (0, 0, 1) ≡ (0, 1, 0)": [36, 67, 74, 80, 86, 94, 100, 104, 109, 110, 118, 127, 131, 136, 150, 155, 162, 172, 179, 181, 188, 189, 195, 209, 209, 215, 226, 226, 231, 246, 247, 253, 267, 271, 277, 288, 288, 314, 322, 324, 326, 357, 357, 375, 400, 402, 417, 420, 430, 445, 492, 504, 572, 589, 621, 653, 659, 688, 689, 735, 739, 792, 801, 803, 810, 837], "q = (0, 1/2, 1/2)": [43, 60, 65, 73, 85, 86, 89, 99, 108, 116, 122, 128, 133, 142, 143, 153, 166, 171, 173, 173, 182, 189, 197, 198, 208, 213, 226, 232, 244, 248, 260, 261, 272, 274, 286, 287, 292, 311, 314, 316, 318, 360, 360, 378, 392, 401, 415, 421, 434, 450, 476, 502, 590, 627, 635, 642, 664, 682, 684, 729, 734, 777, 798, 803, 807, 841], "q = (1/2, 1/2, 1/2)": [52, 58, 68, 81, 83, 97, 99, 102, 102, 108, 108, 121, 127, 151, 158, 160, 173, 176, 180, 184, 187, 188, 192, 198, 203, 209, 222, 229, 233, 240, 249, 255, 270, 274, 276, 296, 302, 306, 309, 315, 354, 359, 380, 385, 390, 399, 415, 418, 435, 454, 462, 495, 609, 610, 636, 642, 669, 683, 687, 692, 769, 784, 792, 794, 818, 822], "q = (1/2, 0, 0)": [54, 54, 61, 61, 88, 88, 93, 93, 106, 106, 120, 120, 145, 145, 156, 156, 171, 171, 179, 179, 192, 192, 198, 198, 202, 202, 219, 219, 238, 238, 253, 253, 268, 268, 293, 293, 307, 307, 312, 312, 355, 355, 384, 384, 396, 396, 422, 422, 459, 459, 491, 491, 624, 624, 661, 661, 664, 664, 686, 686, 768, 768, 794, 794, 801, 801], "q = (1/2, 0, 1) ≡ (1/2, 1, 0)": [55, 55, 60, 60, 93, 93, 104, 104, 111, 111, 130, 130, 133, 133, 165, 165, 175, 175, 178, 178, 189, 189, 199, 199, 201, 201, 231, 231, 233, 233, 246, 246, 271, 271, 283, 283, 308, 308, 316, 316, 350, 350, 380, 380, 391, 391, 416, 416, 432, 432, 495, 495, 578, 578, 653, 653, 665, 665, 696, 696, 776, 776, 803, 803, 822, 822]}, "dispersion_cm-1": {"(ζ, 0, 0)": {"ζ = 0": [0, 0, 0, 73, 79, 88, 93, 100, 106, 110, 120, 128, 130, 140, 149, 159, 167, 173, 176, 180, 186, 187, 196, 200, 207, 212, 223, 225, 229, 242, 259, 260, 265, 279, 287, 293, 300, 311, 314, 316, 353, 356, 357, 389, 401, 408, 418, 431, 443, 473, 486, 495, 622, 632, 640, 663, 665, 665, 668, 716, 766, 774, 782, 789, 803, 805], "ζ = 1/4*": [29, 32, 58, 71, 77, 83, 96, 99, 105, 108, 117, 127, 133, 147, 154, 160, 164, 175, 175, 184, 184, 192, 195, 200, 201, 208, 220, 224, 226, 246, 256, 263, 267, 268, 289, 297, 298, 311, 313, 314, 354, 356, 365, 389, 399, 405, 417, 428, 448, 469, 488, 494, 623, 627, 652, 663, 664, 664, 671, 707, 765, 772, 787, 794, 800, 804], "ζ = 1/2": [54, 54, 61, 61, 88, 88, 93, 93, 106, 106, 120, 120, 145, 145, 156, 156, 171, 171, 179, 179, 192, 192, 198, 198, 202, 202, 219, 219, 238, 238, 253, 253, 268, 268, 293, 293, 307, 307, 312, 312, 355, 355, 384, 384, 396, 396, 422, 422, 459, 459, 491, 491, 624, 624, 661, 661, 664, 664, 686, 686, 768, 768, 794, 794, 801, 801]}, "(0, ζ, 0)": {"ζ = 0": [0, 0, 0, 73, 79, 88, 91, 100, 107, 110, 128, 128, 130, 141, 148, 159, 167, 173, 176, 180, 187, 189, 196, 199, 207, 222, 225, 229, 231, 242, 260, 265, 271, 276, 279, 293, 300, 310, 314, 316, 353, 353, 357, 380, 389, 401, 408, 419, 431, 465, 473, 521, 614, 631, 633, 640, 663, 668, 716, 733, 743, 766, 778, 789, 805, 832], "ζ = 1/2*": [45, 48, 61, 77, 78, 88, 93, 93, 97, 115, 118, 124, 134, 140, 148, 163, 168, 168, 174, 182, 187, 188, 194, 204, 207, 220, 222, 227, 240, 241, 252, 256, 274, 277, 284, 285, 296, 306, 315, 323, 338, 355, 357, 377, 396, 402, 413, 420, 433, 454, 484, 513, 590, 610, 624, 653, 659, 680, 700, 734, 740, 781, 793, 798, 803, 834], "ζ = 1": [36, 67, 74, 80, 86, 94, 100, 104, 109, 110, 118, 127, 131, 136, 150, 155, 162, 172, 179, 181, 188, 189, 195, 209, 209, 215, 226, 226, 231, 246, 247, 253, 267, 271, 277, 288, 288, 314, 322, 324, 326, 357, 357, 375, 400, 402, 417, 420, 430, 445, 492, 504, 572, 589, 621, 653, 659, 688, 689, 735, 739, 792, 801, 803, 810, 837]}, "(0, 0, ζ)": {"ζ = 0": [0, 0, 0, 77, 79, 88, 91, 100, 106, 120, 128, 128, 129, 140, 148, 159, 167, 176, 180, 186, 187, 189, 199, 200, 207, 212, 222, 225, 234, 242, 259, 260, 273, 276, 279, 293, 300, 310, 311, 316, 324, 353, 359, 380, 389, 406, 408, 418, 442, 443, 486, 495, 614, 631, 632, 640, 665, 668, 691, 720, 733, 774, 789, 803, 805, 852], "ζ = 1/2*": [50, 54, 70, 75, 88, 91, 92, 97, 104, 107, 122, 123, 135, 139, 150, 152, 165, 175, 176, 180, 185, 189, 189, 199, 210, 213, 229, 230, 238, 249, 259, 260, 271, 274, 285, 290, 290, 307, 314, 315, 319, 359, 363, 379, 392, 401, 415, 419, 435, 446, 482, 492, 589, 627, 628, 649, 665, 672, 681, 733, 734, 776, 801, 803, 812, 842], "ζ = 1": [36, 67, 74, 80, 86, 94, 100, 104, 109, 110, 118, 127, 131, 136, 150, 155, 162, 172, 179, 181, 188, 189, 195, 209, 209, 215, 226, 226, 231, 246, 247, 253, 267, 271, 277, 288, 288, 314, 322, 324, 326, 357, 357, 375, 400, 402, 417, 420, 430, 445, 492, 504, 572, 589, 621, 653, 659, 688, 689, 735, 739, 792, 801, 803, 810, 837]}}, "density_of_states": {"bin_width_cm-1": 50, "percent_of_modes": [1, 10, 10, 14, 10, 9, 6, 7, 6, 3, 1, 1, 4, 6, 1, 5, 4]}, "mean_frequency_cm-1": 337, "mean_frequency_by_element_cm-1": {"Na": 161, "U": 155, "Te": 259, "O": 425}, "debye_temperature_of_the_mean_frequency_K": 647, "widest_gap_cm-1": 51, "branch_groups": [{"branches": 52, "range_cm-1": [0, 521], "kinetic_energy_percent": {"O": 55, "Na": 23, "U": 11, "Te": 11}}, {"branches": 14, "range_cm-1": [572, 852], "kinetic_energy_percent": {"O": 95}}], "zero_point_energy_meV_per_atom": 62.8, "vibrational_free_energy_meV_per_atom": {"50 K": 62, "100 K": 60, "200 K": 49, "298 K": 30, "600 K": -65, "1000 K": -247}, "vibrational_entropy_J_per_K_mol_atoms": {"50 K": 1.8, "100 K": 6.3, "200 K": 15.1, "298 K": 22.2, "600 K": 37.3, "1000 K": 49.4}, "isochoric_heat_capacity_J_per_K_mol_atoms": {"50 K": 3.8, "100 K": 9.3, "200 K": 16.1, "298 K": 19.5, "600 K": 23.2, "1000 K": 24.3}, "isochoric_specific_heat_at_298_K_J_per_g_K": 0.409, "mean_on_site_force_constant_N_per_m": {"Na": 41, "U": 694, "Te": 725, "O": 216}, "rms_displacement_along_one_axis_at_298_K_Å": {"Na": 0.142, "U": 0.069, "Te": 0.061, "O": 0.101}, "rms_displacement_along_one_axis_at_0_K_Å": {"Na": 0.073, "U": 0.027, "Te": 0.028, "O": 0.06}, "rms_displacement_by_axis_at_298_K_Å": {"Na": {"a": 0.125, "b": 0.136, "c": 0.163}, "U": {"a": 0.07, "b": 0.066, "c": 0.069}, "Te": {"a": 0.053, "b": 0.059, "c": 0.071}, "O": {"a": 0.094, "b": 0.101, "c": 0.106}}}, "structure": {"cell": {"a": 7.534, "b": 10.406, "c": 7.531}, "sites": [["Na", "4a", 0, 0, 0], ["Na", "4b", 0.25, 0.2305, 0.2621], ["U", "4b", 0.25, 0.2373, 0.75], ["Te", "4a", 0, 0, 0.5188], ["O", "4b", 0.25, 0.0532, 0.5262], ["O", "4b", 0.25, 0.1474, 0.964], ["O", "4b", 0.25, 0.3279, 0.5401], ["O", "8c", 0.0175, 0.371, 0.1955], ["O", "8c", 0.0457, 0.3786, 0.8363]], "relaxed_in": "r²SCAN", "starting_structure": "a calculated one from the Materials Project"}, "ground_state": {"method": "r²SCAN", "program": "dft", "energy_above_hull_meV_per_atom": 0, "magnetic_order": "none"}, "notes_on_the_results": {"notes": ["The zone's boundary is listed only where a wave doubles the cell. The softest mode there has 59% of its kinetic energy on U and 37% on O. O moves furthest."]}, "run_times": {"this_property": ["r²SCAN single point (22 atoms, 128 k-points): 2.0 min on 4 vCPUs (Intel Xeon).", "r²SCAN single point, 168 runs: from 11 s (22 atoms, 128 k-points) to 1.8 min (44 atoms, 64 k-points) on 16 vCPUs, summing to 2.5 h.", "r²SCAN DFPT permittivity and Born charges with their ground state (22 atoms, 60 k-points, 160-point k-mesh for the field's response in a reduced basis): 5.3 min on 16 vCPUs (Intel Xeon).", "phonopy, phonon spectrum and thermal properties from given force constants (22 atoms): 5 s on 4 vCPUs (AMD EPYC).", "phonopy, phonon density of states from given force constants (22 atoms): 3 s on 4 vCPUs (AMD EPYC).", "phonopy, phonon dispersion from given force constants (22 atoms): 2 s on 4 vCPUs (AMD EPYC).", "Together these used 41 vCPU-hours."]}}